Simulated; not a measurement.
{"formula": "CsLiBaBr4", "space_group": "P2_1/m", "property": "electric field gradients and quadrupole couplings", "method": {"name": "r²SCAN+rVV10", "program": "dft", "known_error": "In our tests on 74 crystals, 83 quadrupole couplings of various elements lay typically 10% from the measured ones, and within 25% four times in five, though small ones can be far off."}, "notes": ["The gradients are for atoms at rest. Vzz is the tensor's principal value of largest size. A coupling is the size of eQVzz/h, for the isotope's tabulated quadrupole moment Q (Stone, IAEA, INDC(NDS)-0833, 2021). A site's number counts its element's sites in the structure's order.", "The remaining notes are on the crystal's structure and ground state.", "The gap of a halide in r²SCAN+rVV10 is typically 25 to 35% too narrow, by our tests."], "caution": "Some of these results are doubtful; see the notes after them.", "structure": {"cell": {"a": 7.055, "b": 7.375, "c": 9.931, "beta": 110.94}, "sites": [["Cs", "2e", 0.2262, 0.25, 0.4307], ["Li", "2e", 0.6994, 0.25, 0.8008], ["Ba", "2e", 0.2747, 0.25, 0.9508], ["Br", "2e", 0.8976, 0.25, 0.6446], ["Br", "2e", 0.898, 0.25, 0.0634], ["Br", "4f", 0.467, 0.5078, 0.7663]], "relaxed_in": "r²SCAN+rVV10", "starting_structure": "a calculated one from the Alexandria database"}, "values": {"sites": {"Cs": {"Vzz_1e21_V_per_m2": 3.36, "asymmetry": 0.9, "isotope": "133Cs", "quadrupole_coupling_size_MHz": 0.278, "highest_NQR_line_MHz": 0.054}, "Li": {"Vzz_1e21_V_per_m2": -0.036, "asymmetry": 0.89, "isotope": "7Li", "quadrupole_coupling_size_MHz": 0.035, "highest_NQR_line_MHz": 0.02}, "Ba": {"Vzz_1e21_V_per_m2": -6.63, "asymmetry": 0.84, "isotope": "137Ba", "quadrupole_coupling_size_MHz": 37.8, "highest_NQR_line_MHz": 21.0}, "Br1": {"Vzz_1e21_V_per_m2": 2.79, "asymmetry": 0.97, "isotope": "79Br", "quadrupole_coupling_size_MHz": 20.8, "highest_NQR_line_MHz": 11.9}, "Br2": {"Vzz_1e21_V_per_m2": -1.02, "asymmetry": 0.66, "Vzz_axis": "at 57° to its shortest bond (to Li)", "isotope": "79Br", "quadrupole_coupling_size_MHz": 7.61, "highest_NQR_line_MHz": 4.08}, "Br3": {"Vzz_1e21_V_per_m2": -3.82, "asymmetry": 0.64, "Vzz_axis": "at 17° to its shortest bond (to Li)", "isotope": "79Br", "quadrupole_coupling_size_MHz": 28.5, "highest_NQR_line_MHz": 15.2}}}, "ground_state": {"method": "r²SCAN+rVV10", "program": "dft", "energy_above_hull_meV_per_atom": 24, "magnetic_order": "none"}, "notes_on_the_results": {"notes": ["By Löwdin's projections, Br1's p orbital along the axis of Vzz holds 1.84 electrons, and the two across it 1.85 each on average; Br2's p orbital along the axis of Vzz holds 1.84 electrons, and the two across it 1.84 each on average; Br3's p orbital along the axis of Vzz holds 1.87 electrons, and the two across it 1.82 each on average. These counts move charge from anions to cations, so they compare only between sites with like neighbours, and to about 0.03 electron. In our tests an imbalance of under 0.2 electron followed the gradient poorly.", "Where the asymmetry is near 1, Vzz's sign and axis say little."]}, "run_times": {"this_property": ["r²SCAN+rVV10 single point with electric field gradients (14 atoms, 90 k-points): 18 s on 16 vCPUs (Intel Xeon).", "r²SCAN+rVV10 single point (14 atoms, 90 k-points): 17 s on 16 vCPUs (Intel Xeon).", "Together these used 9.3 vCPU-minutes."]}}